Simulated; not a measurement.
{"formula": "MgTiZn3", "space_group": "P-1", "property": "Bader charges", "method": {"name": "r²SCAN, with Bader's analysis of the density", "program": "our DFT code", "known_error": "In our tests on over 100 crystals, our DFT code's and VASP's mean charges of an element differed by 0.01 e in the median, and by about 0.3 e at most, in perchlorates, where our DFT code's match a calculation with all the electrons."}, "notes": ["Sites are numbered by element in the order of the structure's list, and are given only where an element's atoms differ by 0.05 e or more.", "A Bader charge is not an oxidation state: in a salt it's usually smaller, and in an alloy it also counts how the atoms share the space.", "Our own script averages the atoms' charges, and gives any maximum of the density on a bond between two like atoms of a non-metal or metalloid to those atoms.", "Electrons between the atoms, as in an electride, count as an atom's unless the density has a maximum there.", "The remaining notes are on the crystal's structure and ground state.", "r²SCAN can give a metal moments that are too large, or that the real one lacks, and can choose the wrong order."], "caution": "The crystal's structure or ground state is in some doubt; see the notes after the results.", "structure": {"cell": {"a": 4.462, "b": 5.552, "c": 6.712, "alpha": 97.68, "beta": 104.8, "gamma": 94.97}, "sites": [["Mg", "2i", 0.1418, 0.4228, 0.2158], ["Ti", "2i", 0.3182, 0.8642, 0.5903], ["Zn", "2i", 0.0609, 0.9208, 0.1874], ["Zn", "2i", 0.2761, 0.3587, 0.6253], ["Zn", "2i", 0.4631, 0.7669, 0.001]], "relaxed_in": "r²SCAN", "starting_structure": "a calculated one from the Alexandria database"}, "values": {"mean_charges_e": {"Mg": 1.54, "Ti": 1.02, "Zn": -0.85}, "charges_of_unlike_sites_e": {"Zn1": -0.78, "Zn2": -1.11, "Zn3": -0.67}, "mean_basin_volumes_Å3": {"Mg": 6.0, "Ti": 12.9, "Zn": 20.0}}, "ground_state": {"method": "r²SCAN", "program": "our DFT code", "energy_above_hull_meV_per_atom": 139, "magnetic_order": "antiferromagnetic", "kind_of_order_is_decided_in_this_method": false}, "notes_on_the_results": {"notes": ["The remaining notes are on the crystal's structure and ground state.", "The crystal's relaxation began in space group C2/m with 10 atoms in the primitive cell, and didn't keep that symmetry.", "The magnetic order is undecided, since the lowest states are too close to rank with confidence.", "The pattern of the opposed spins is in doubt, since the order that was lowest in rougher runs seems to lack a change of structure by which the ground state gained.", "Against the structure on which the magnetic orders were first compared, the lowest one's relaxation strains the crystal by up to 7.1% and shifts atoms by up to 0.19 Å."]}, "run_times": {"this_property": ["Our DFT code, r²SCAN single point with Bader charges (20 atoms, 320 k-points, spin-polarised): 1.9 min on 16 vCPUs (AMD EPYC)."]}}